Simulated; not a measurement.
{"formula": "AuRu2O3F6", "space_group": "Cm", "property": "piezoelectric response", "method": {"name": "r²SCAN, from the Berry phases and stresses of strained cells, the Born charges and the vibrations at Γ, at 0 K", "program": "dft", "known_error": "In our tests of r²SCAN on three crystals like wurtzite, d₃₃ was 2 to 20% from the measured one, and a soft crystal's coefficients, or those whose electrons' and atoms' parts largely cancel, can be much further off; none of those tests was on a magnet."}, "notes": ["The values leave out spin–orbit coupling.", "The remaining notes are on the crystal's structure and ground state.", "The magnetic orders were compared without spin–orbit coupling, which is strong on Ru, and can change which is lowest.", "r²SCAN can choose the wrong magnetic order, or give one to a crystal that really has none."], "caution": "Some of these results are doubtful; see the notes after them.", "structure": {"cell": {"a": 9.005, "b": 5.48, "c": 7.48, "beta": 109.15}, "sites": [["Au", "2a", 0, 0, 0], ["Ru", "2a", 0.3281, 0, 0.6588], ["Ru", "2a", 0.5997, 0, 0.4031], ["O", "2a", 0.4209, 0, 0.473], ["O", "4b", 0.1919, 0.25, 0.5664], ["F", "2a", 0.2821, 0, 0.888], ["F", "2a", 0.7653, 0, 0.303], ["F", "4b", 0.4957, 0.2395, 0.7939], ["F", "4b", 0.4966, 0.2423, 0.205]], "relaxed_in": "r²SCAN", "starting_structure": "a calculated one from the Alexandria database"}, "values": {"largest_longitudinal_e_C_per_m2": null, "largest_longitudinal_d_pC_per_N": null, "largest_shear_d_pC_per_N": null, "size_of_hydrostatic_d_pC_per_N": null, "largest_longitudinal_g_mV_m_per_N": null, "largest_thickness_coupling_k2_percent": null, "largest_shear_thickness_coupling_k2_percent": null, "largest_clamped_film_e31f_C_per_m2": null, "largest_harvesting_figure_GPa": null, "e_C_per_m2": null, "d_pC_per_N": null}, "ground_state": {"method": "r²SCAN", "program": "dft", "energy_above_hull_meV_per_atom": 56, "magnetic_order": "ferrimagnetic"}, "notes_on_the_results": {"notes": ["For one entry of the Born tensor of the site O1, r²SCAN gives −5.59 e and HSE06 gives −8.01 e. So large a difference is rare in our runs, and either calculation's Born charges may be far off, as may any figure that rests on them.", "No reliable coefficients were found. A vibration at Γ is imaginary, at 32i cm⁻¹, so in r²SCAN the crystal would distort, unless zero-point motion or heat holds it. The response to a strain is given only at a minimum. That vibration's kinetic energy is 52% F and 35% O. Moving the atoms along the vibration at 32i cm⁻¹ would lower the space group to P1.", "The remaining notes are on the crystal's structure and ground state.", "The crystal's relaxation began in space group C2/m with 12 atoms in the primitive cell, and didn't keep that symmetry.", "Without a U, the gap in r²SCAN of a compound with moments on an open d shell can be several times too narrow."]}, "run_times": {"this_property": ["r²SCAN finite-difference Γ-point phonons with their ground state, 2 runs (12 atoms, spin-polarised): 13 min (240 k-points) and 22 min (810 k-points) on 16 vCPUs.", "r²SCAN single point with Berry-phase polarisation, 43 runs (12 atoms, 245 k-points, spin-polarised): 12 to 71 s each on 16 vCPUs, summing to 23 min.", "HSE06 single point (12 atoms, 48 k-points, spin-polarised): 59 s on 16 vCPUs (Intel Xeon).", "HSE06 DFPT permittivity and Born charges with their ground state (12 atoms, 48 k-points, further k-points of its own for the field's response, spin-polarised): 7.0 min on 32 vCPUs (Intel Xeon).", "Together these used 20 vCPU-hours."]}}